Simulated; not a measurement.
{"formula": "RhZnIn2", "space_group": "P6_3/mmc", "property": "electric field gradients and quadrupole couplings", "method": {"name": "r²SCAN", "program": "dft", "known_error": "In our tests on 74 crystals, 83 quadrupole couplings of various elements lay typically 10% from the measured ones, and within 25% four times in five, though small ones can be far off."}, "notes": ["The gradients are for atoms at rest. Vzz is the tensor's principal value of largest size. A coupling is the size of eQVzz/h, for the isotope's tabulated quadrupole moment Q (Stone, IAEA, INDC(NDS)-0833, 2021).", "Spin–orbit coupling is left out, which can move the gradients at and beside In. In our tests it moved some heavy elements' by next to nothing, and Bi's in Bi₂Se₃ by over half."], "caution": "Some of these results are doubtful; see the notes after them.", "values": {"sites": {"Rh": {"Vzz_1e21_V_per_m2": 1.74, "asymmetry": 0.0}, "Zn": {"Vzz_1e21_V_per_m2": 9.82, "asymmetry": 0.0, "isotope": "67Zn", "quadrupole_coupling_size_MHz": 29.0, "highest_NQR_line_MHz": 8.69}, "In": {"Vzz_1e21_V_per_m2": -4.51, "asymmetry": 0.0, "Vzz_axis": "along c (along its bonds to In and Rh)", "isotope": "115In", "quadrupole_coupling_size_MHz": 84.2, "highest_NQR_line_MHz": 14.0}}}, "structure": {"cell": {"a": 4.425, "c": 8.624}, "sites": [["Rh", "2c", "1/3", "2/3", 0.25], ["Zn", "2b", 0, 0, 0.25], ["In", "4f", "1/3", "2/3", 0.5817]], "relaxed_in": "r²SCAN", "starting_structure": "a calculated one from the Alexandria database"}, "ground_state": {"method": "r²SCAN", "program": "dft", "energy_above_hull_meV_per_atom": 60, "magnetic_order": "none"}, "notes_on_the_results": {"notes": ["By Löwdin's projections, In's p orbital along the axis of Vzz holds 0.82 electrons, and the two across it 0.78 each on average. These counts move charge from anions to cations, so they compare only between sites with like neighbours, and to about 0.03 electron. In our tests an imbalance of under 0.2 electron followed the gradient poorly.", "At Rh and Zn, a coarser mesh of k-points may change the gradient by up to a quarter, or by 0.04 × 10²¹ V/m² where it is small."]}, "run_times": {"this_property": ["r²SCAN single point with electric field gradients (8 atoms, 3,610 k-points): 12 s on 16 vCPUs (AMD EPYC).", "r²SCAN single point with electric field gradients (8 atoms, 1,800 k-points): 20 s on 4 vCPUs (AMD EPYC).", "r²SCAN single point (8 atoms, 726 k-points): 18 s on 4 vCPUs (AMD EPYC).", "Together these used 5.7 vCPU-minutes."]}}